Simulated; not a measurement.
{"material": "amorphous Hf₆₀Mg₂₃Ti₁₂Si₅ oxide", "nominal_atomic_percent": {"Hf": 21.66, "Mg": 8.3, "O": 63.9, "Si": 1.81, "Ti": 4.33}, "how_its_cells_were_made": "The learned potential PET-MAD-S 1.6 cooled 6 melts of about 99 atoms (starting temperature 3700 to 4300 K) at 82 to 94 K/ps, with its pressure corrected to DFT's, to 45% of their starting temperature, and then to 300 K in a few ps. VASP, in r²SCAN+rVV10 without spin, then relaxed each glass's atoms and volume at 0 K. Springs kept the hot anions from pairing. So fast a quench leaves more disorder than a real glass has, and the composition may really crystallise or unmix.", "cell": "Number 4 of 6. One cell's values scatter about the glass's.", "atoms_in_the_cell": {"Hf": 21, "Mg": 8, "O": 62, "Si": 2, "Ti": 4}, "structure": {"method": "A learned potential's quench, last relaxed in r²SCAN+rVV10 by our DFT code.", "cubic_cell_side_angstrom": 10.575, "positions_angstrom": {"Hf": [[2.77, 5.78, 0.64], [5.36, 3.82, 1.38], [5.65, 6.53, 6.81], [0.54, 0.86, 0.53], [6.4, 2.88, 6.82], [5.76, 9.53, 2.62], [4.38, 1.1, 9.6], [2.2, 5.98, 5.86], [0.38, 2.05, 4.27], [7.92, 3.98, 3.75], [2.79, 2.08, 6.43], [0.39, 9.22, 4.94], [5.43, 6.4, 3.42], [8.55, 7.21, 4.14], [9.93, 2.23, 8.11], [3.04, 0.9, 2.65], [7.52, 1.36, 0.99], [3.62, 4.49, 8.43], [10.33, 7.9, 1.16], [3.7, 9.43, 5.38], [6.33, 8.28, 10.3]], "Mg": [[3.95, 8.16, 8.46], [8.74, 8.12, 7.58], [2.89, 9.32, 0.06], [8.69, 10.25, 3.16], [5.72, 1.81, 4.04], [2.74, 8.39, 2.88], [3.88, 3.89, 4.17], [1.13, 6.93, 8.7]], "O": [[4.03, 5.36, 2.23], [2.75, 0.91, 0.28], [5.76, 7.7, 1.61], [10.01, 0.36, 4.43], [1.21, 4.52, 1.51], [4.06, 4.31, 10.43], [0.99, 9.4, 0.79], [2.6, 4.12, 6.66], [0.61, 2.2, 6.44], [7.26, 2.61, 5.02], [4.71, 2.61, 5.66], [6.63, 10.08, 0.71], [6.68, 6.75, 5.1], [0.43, 6.15, 6.9], [9.36, 8.17, 5.69], [0.46, 6.5, 10.54], [2.15, 8.91, 8.72], [2.44, 2.24, 4.41], [1.94, 5.07, 9.39], [4.69, 9.69, 9.58], [1.13, 1.5, 2.36], [4.67, 0.15, 4.08], [4.83, 8.38, 6.6], [1.64, 6.93, 2.24], [9.97, 8.56, 3.13], [4.49, 8.17, 3.79], [1.41, 5.07, 4.16], [5.8, 4.26, 3.53], [7.39, 8.76, 3.53], [9.32, 0.47, 1.39], [8.36, 7.56, 0.49], [8.35, 3.46, 7.24], [2.1, 7.94, 5.22], [6.41, 5.35, 0.39], [9.87, 6.11, 2.59], [5.71, 7.17, 8.77], [5.64, 2.05, 0.2], [7.99, 6.31, 7.47], [4.18, 5.77, 5.06], [0.39, 0.43, 9.0], [9.11, 4.63, 0.25], [6.97, 0.73, 2.88], [10.28, 8.42, 8.66], [7.38, 3.23, 1.82], [8.88, 5.26, 5.09], [10.25, 4.26, 8.41], [2.11, 10.02, 3.92], [0.74, 9.93, 6.7], [7.53, 9.16, 8.75], [5.52, 4.55, 7.51], [3.77, 9.75, 1.82], [3.38, 7.42, 10.46], [7.45, 5.92, 2.84], [0.29, 2.6, 10.11], [8.36, 1.52, 9.63], [8.69, 0.76, 7.17], [3.36, 0.23, 6.75], [4.34, 2.43, 2.58], [3.47, 2.44, 8.39], [3.38, 6.41, 7.58], [5.99, 1.32, 8.04], [9.71, 3.21, 3.43]], "Si": [[0.75, 9.6, 8.27], [0.82, 5.52, 2.73]], "Ti": [[7.57, 0.36, 8.43], [9.26, 5.19, 6.94], [7.97, 5.78, 1.0], [0.2, 4.45, 10.19]]}}, "density": {"method": "The volume that VASP's r²SCAN+rVV10 gave after the learned potential's quench.", "known_error": "It was 4% from the measured density (root mean square) in 45 oxide glasses and dense films.", "g_per_cm3": 7.28}, "thermal_conductivity": {"method": "Calculated by the harmonic theory of Allen and Feldman, in r²SCAN+rVV10 without spin, by our plane-wave PAW DFT code. That relaxed the cell's atoms again at its volume, to 0.003 eV/Å, and found its force constants by perturbation theory, at 500 eV and Γ. They were interpolated to 4×4×4 wavevectors, with the long-ranged forces of the Born charges. A mode's diffusivity sums its couplings to the others by the heat flux, and we gave that sum's delta function a Gaussian's standard deviation of 1.2 meV, which is four spacings of the lower half of the modes. The modes have Bose–Einstein statistics, and the structure is frozen at every temperature. Anharmonicity, the long free paths of sound waves, any electrons' heat and a film's interfaces are left out.", "known_error": "It usually reads low, and it failed its check on films. For about 55 bulk oxide glasses at room temperature, it gave a median 0.8 of the measured value, and 0.65 to 1.1 for eight in ten. About a quarter of those were measured as diffusivities, which we multiplied by our own heat capacities. For 19 oxide and nitride films the median was 0.8 too, but that range was 0.5 to 1.6, and it predicted the changes between one laboratory's films no better than assuming none. In–Zn and In–Ga–Zn oxides read 0.45 to 0.75, and no oxide of Hf or Zr could be checked. Other temperatures are nearly unchecked, and the cold values can be much lower still, as Si₃N₄'s was at 100 K.", "at_300_k_w_per_m_k": 0.843, "along_x_y_and_z_at_300_k_w_per_m_k": [0.879, 0.865, 0.784], "by_temperature_w_per_m_k": {"100 K": 0.399, "150 K": 0.561, "200 K": 0.686, "250 K": 0.777, "300 K": 0.843, "400 K": 0.927, "500 K": 0.974, "600 K": 1.0}}, "dielectric_response": {"method": "Perturbation theory in r²SCAN+rVV10 by our DFT code, on a shifted 2×2×2 mesh, with the ions' part from the harmonic modes at Γ. One soft mode can dominate that part in a cell.", "known_error": "These weren't themselves checked against measurements. In 356 oxide cells both constants were a median 2% above those of a method in VASP, whose static constant erred by about 25% against measured oxides. That one was 1.6 to 1.8 times too high for five of nine films with much La or Zr, and only 0.4 to 0.6 of the four highest measured constants, those of Nb₂O₅, SrTa₂O₆, LaLuO₃ and a bismuth borate.", "electronic_dielectric_constant": 4.03, "static_dielectric_constant": 18.2, "mean_born_charges_e": {"Hf": 5.01, "Mg": 2.14, "O": -2.37, "Si": 3.36, "Ti": 4.47}}, "run_times": ["r²SCAN+rVV10 relaxation, perturbation theory with a field and Allen–Feldman sums in our DFT code (97 atoms): 678 s on 16 vCPUs (AMD EPYC)."]}